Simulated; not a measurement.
{"formula": "Sc6SnGe2S3", "space_group": "C2/m", "property": "Mössbauer parameters", "of": {"nucleus": "119Sn"}, "method": {"name": "r²SCAN", "program": "dft", "known_error": "In our tests its isomer shifts missed 27 measured ones by 0.12 mm/s on average, and its splittings were typically a quarter off, and too large for tin(II)."}, "notes": ["The parameters are for atoms at rest. Velocities are for the γ ray of 23.87 keV. The splitting has the sign of eQVzz, for the excited level's tabulated quadrupole moment Q of −132 mb (Stone, IAEA, INDC(NDS)-0833, 2021).", "The isomer shift is against CaSnO₃ or SnO₂, from the density at the nucleus by a straight line that is fitted to the measured shifts of 27 sites. How well it ranks similar crystals hasn't been tested.", "Spin–orbit coupling is left out, which can move the gradients at and beside Sn. In our tests it moved some heavy elements' by next to nothing, and Bi's in Bi₂Se₃ by over half.", "Where the asymmetry is near 1, the signs and Vzz's axis say little."], "structure": {"cell": {"a": 16.913, "b": 3.79, "c": 7.807, "beta": 104.88}, "sites": [["Sc", "4i", 0.1696, 0, 0.5806], ["Sc", "4i", 0.1733, 0, 0.0881], ["Sc", "4i", 0.499, 0, 0.2701], ["Sn", "2a", 0, 0, 0], ["Ge", "4i", 0.3347, 0, 0.669], ["S", "2c", 0, 0, 0.5], ["S", "4i", 0.3331, 0, 0.1696]], "relaxed_in": "r²SCAN", "starting_structure": "a calculated one from the Alexandria database"}, "values": {"sites": {"Sn": {"isomer_shift_mm_per_s": 2.04, "quadrupole_splitting_mm_per_s": 1.24, "Vzz_1e21_V_per_m2": -13.2, "asymmetry": 0.91, "Vzz_axis": "at 51° to its shortest bond (to Sc)"}}}, "ground_state": {"method": "r²SCAN", "program": "dft", "energy_above_hull_meV_per_atom": 74, "magnetic_order": "none"}, "notes_on_the_results": {"notes": ["By Löwdin's projections, Sn's valence shell holds 1.46 s and 3.29 p electrons, of which the p orbital along the axis of Vzz holds 1.22 electrons, and the two across it 1.03 each on average. These counts move charge from anions to cations, so they compare only between sites with like neighbours, and to about 0.03 electron. In our tests an imbalance of under 0.2 electron followed the gradient poorly. In a few test crystals an s electron was worth about +3.6 mm/s of shift, and a p electron −0.4."]}, "run_times": {"this_property": ["r²SCAN single point with electric field gradients, 2 runs (12 atoms): 16 s (405 k-points) and 24 s (864 k-points) on 16 vCPUs.", "r²SCAN single point (12 atoms, 405 k-points): 12 s on 16 vCPUs (AMD EPYC).", "Together these used 14 vCPU-minutes."]}}